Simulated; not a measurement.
{"formula": "VO(PO4)", "space_group": "P4/n", "property": "point defect", "of": {"defect": "O vacancy", "site": ["O", "2c", 0.25, 0.25, 0.7458]}, "method": {"name": "DD-RSH-CAM supercell at one k-point, with the atoms held where r²SCAN+rVV10 left them after a search in PBEsol, and corrected for its size", "program": "VASP 6.6.1, with our DFT code for the band gap and the permittivities, and pydefect 0.10.1 for the correction", "known_error": "Seven anion vacancies' levels were 0.2 eV from measured ones on average."}, "notes": ["VASP then ran DD-RSH-CAM on three of the defect's structures and on the perfect cell, with the atoms held. Those are the states that were stable in r²SCAN or might become so, and the hybrid hasn't tested any other charge. The valence-band top is the perfect cell's highest level, moved by r²SCAN's step from its k-point to the true top, and the gap of 4.7 eV is DD-RSH-CAM's by our DFT code. DD-RSH-CAM's share of exact exchange falls from 100% at short range to 24% at long range, which is the inverse of the crystal's electronic permittivity, and is half way between at 0.3 Å. Where a band edge is made of d levels whose shell isn't full, DD-RSH-CAM's gap can be far too wide: by 1 to 3 eV in the monoxides from MnO to NiO (Liu et al., 2020, J. Phys.: Condens. Matter 32, 015502). In our tests it is 0.7 eV too wide in TiO₂, whose shell is empty, and in LiCoO₂, whose cobalt has no moment, it is 6.5 eV where HSE06 gives 4.2.", "The remaining notes are on the crystal's structure and ground state.", "The gap in r²SCAN+rVV10 is typically 20 to 30% too narrow, by our tests."], "caution": "Some of these results are doubtful; see the notes after them.", "values": {"host_band_gap_eV": 4.75, "stable_charges": [2, 1, 0], "further_charges_may_be_stable": true, "transition_levels": [{"charges": "+2/+1", "above_valence_band_eV": 0.66, "below_conduction_band_eV": 4.09}, {"charges": "+1/0", "above_valence_band_eV": 3.71, "below_conduction_band_eV": 1.04}]}, "structure": {"origin_choice": 2, "cell": {"a": 6.16, "c": 4.156}, "sites": [["V", "2c", 0.25, 0.25, 0.1235], ["P", "2a", 0.25, 0.75, 0], ["O", "2c", 0.25, 0.25, 0.7458], ["O", "8g", 0.0486, 0.7272, 0.7845]], "relaxed_in": "r²SCAN+rVV10", "starting_structure": "a calculated one from the Materials Project"}, "ground_state": {"method": "r²SCAN+rVV10", "program": "our DFT code", "energy_above_hull_meV_per_atom": 21, "magnetic_order": "none"}, "notes_on_the_results": {"notes": ["Charges from +2 to 0 were calculated, in a supercell of 84 atoms whose images lie 9.7 Å apart. There, at one mean-value k-point, away from Γ, VASP relaxed five defect structures with PBEsol, and then, with r²SCAN+rVV10, the best at each charge that the defect held. A relaxation stops, often at its first step in the second functional, once it is predicted to gain under 4 meV more in the first or 8 meV in the second, and that gain is counted. One that runs out of steps may have up to 50 meV left. The size correction (after Kumagai and Oba) uses a static permittivity of 3.8 to 18.3 by axis. Of two sites it is on the one that is lowest at a charge of +2, by 2.29 eV in PBEsol. Its other charges were started only there, and on another site its levels may differ.", "As the Fermi level rises through the gap, the defect's charge goes from +2 to +1, then 0. (+2/+1) lies 0.66 eV above the valence-band top and 4.09 eV below the conduction-band bottom. (+1/0) lies 3.71 eV above the valence-band top and 1.04 eV below the conduction-band bottom. No negative state was found to be stable in the gap.", "Counting from the valence-band top, the study from r²SCAN+rVV10's energies, in HSE06's gap of 3.1 eV, has (+2/+1) at 1.38 eV; (+1/0) not settled. That puts (+2/+1) 1.72 eV below HSE06's conduction-band bottom.", "At a charge of +2, its nearest V (at first 1.57 Å away) moves about 0.85 Å outwards. At a charge of +1, with one unpaired electron and 77% of the atoms' spin on one V, its nearest V (at first 1.57 Å away) moves about 0.8 Å outwards. At a charge of 0, its nearest V (at first 1.57 Å away) moves about 0.8 Å outwards.", "At a charge of +1, DD-RSH-CAM leaves a force of 7.0 eV/Å, net of any in the perfect cell, on an atom, so that state might gain up to some tenths of an eV by relaxing.", "No run was made at a negative charge, since the search stops where PBEsol shows no level of the defect's own for more electrons, so such a state isn't ruled out.", "The remaining notes are on the crystal's structure and ground state.", "The crystal lies 21 meV per atom above another structure of this formula, one from the Materials Project in space group P4/n too but with its atoms arranged differently."]}, "run_times": {"this_property": ["Our DFT code, r²SCAN DFPT permittivity and Born charges with their ground state (14 atoms, 90 k-points, further k-points of its own for the field's response): 10 s on 16 vCPUs (AMD EPYC).", "Our DFT code, RPA@r²SCAN dielectric matrix at one q-point with its ground state (14 atoms, 4 k-points, 658 empty bands, 150 eV screening cutoff): 10 s on 16 vCPUs (AMD EPYC).", "Our DFT code, DD-RSH-CAM single point (14 atoms, 54 k-points): 24 s on 16 vCPUs (AMD EPYC).", "Our DFT code, DD-RSH-CAM's screened stand-in single point with band energies (14 atoms, 54 k-points, bands at 1 k-point): 35 s on 16 vCPUs (AMD EPYC).", "Our DFT code, r²SCAN single point, 2 runs (14 atoms): 7 s (54 k-points) and 11 s (216 k-points) on 4 vCPUs (AMD EPYC).", "Our DFT code, r²SCAN single point with band energies, 3 runs (14 atoms): from 6 s (54 k-points, bands at 6 k-points) to 12 s (54 k-points, bands at 67 k-points) on 4 vCPUs (AMD EPYC), summing to 28 s.", "Our DFT code, HSE06 single point with band energies (14 atoms, 54 k-points, bands at 1 k-point): 34 s on 16 vCPUs (AMD EPYC).", "Our DFT code, r²SCAN DFPT Γ-point phonons, permittivity and Born charges with their ground state (14 atoms, 90 k-points, further k-points of its own for the field's response): 34 s on 16 vCPUs (AMD EPYC).", "pydefect, finite-size charge corrections, 8 runs: 2 to 3 s each on 4 vCPUs, summing to 21 s.", "Its runs, timed or not, include those on the perfect crystal, and the semilocal search for the defect's structures."]}}